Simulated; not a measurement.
{"formula": "YRhGa4", "space_group": "Pmma", "property": "Bader charges", "method": {"name": "r²SCAN, with Bader's analysis of the density", "program": "our DFT code", "known_error": "In our tests on over 100 crystals, our DFT code's and VASP's mean charges of an element differed by 0.01 e in the median, and by about 0.3 e at most, in perchlorates, where our DFT code's match a calculation with all the electrons."}, "notes": ["Sites are numbered by element in the order of the structure's list, and are given only where an element's atoms differ by 0.05 e or more.", "A Bader charge is not an oxidation state: in a salt it's usually smaller, and in an alloy it also counts how the atoms share the space.", "Our own script averages the atoms' charges, and gives any maximum of the density on a bond between two like atoms of a non-metal or metalloid to those atoms.", "Electrons between the atoms, as in an electride, count as an atom's unless the density has a maximum there."], "structure": {"cell": {"a": 7.683, "b": 4.061, "c": 6.802}, "sites": [["Y", "2e", 0.25, 0, 0.3681], ["Rh", "2e", 0.25, 0, 0.7987], ["Ga", "2a", 0, 0, 0], ["Ga", "2f", 0.25, 0.5, 0.05], ["Ga", "4j", 0.0647, 0.5, 0.6763]], "relaxed_in": "r²SCAN", "starting_structure": "a calculated one from the Alexandria database"}, "values": {"mean_charges_e": {"Y": 1.62, "Rh": -1.16, "Ga": -0.11}, "charges_of_unlike_sites_e": {"Ga1": 0.17, "Ga2": -0.21, "Ga3": -0.21}, "mean_basin_volumes_Å3": {"Y": 16.1, "Rh": 19.5, "Ga": 17.6}}, "ground_state": {"method": "r²SCAN", "program": "our DFT code", "energy_above_hull_meV_per_atom": 90, "magnetic_order": "none"}, "run_times": {"this_property": ["Our DFT code, r²SCAN single point with Bader charges (12 atoms, 450 k-points): 21 s on 16 vCPUs (Intel Xeon)."]}}